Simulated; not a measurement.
{"material": "amorphous SiO₂/largely crystalline HfO₂ with an oxide layer of 50% Ac and 50% Zr", "family": "dipole layers between amorphous silica and largely crystalline hafnia", "design": {"dopant": "Zr", "codopant": "Ac", "share": 50}, "added_cations_1e14_per_cm2": {"Ac": 3.63, "Zr": 3.63}, "method": "Learned potentials made this structure. NEP89 quenched the two films, and PET-MAD relaxed them, and then, with every mass set to 25 u, melted the middle of the stack at 5000 K, held it at 3200 K for 4.5 ps, cooled it to 1400 K in 9 ps and then to 100 K, and relaxed it. r²SCAN at 500 eV (PAW, Γ point, dipole correction) then relaxed it for up to 12 steps, towards 0.12 eV/Å. Atoms tagged 0 stayed where the potentials put them, and those tagged 2 moved as one body. The undoped stacks' and crystalline oxides' values were calculated beforehand in the DFT code, with the same PAW files. A threshold shift is the vacuum step of a blank, which is the same stack with a layer of HfO₂, less this stack's.", "check_against_measurements": "This method missed its check: for six elements, differences between mean shifts were 0.32 V off, where 0.25 was allowed and predicting no change gives 0.44. That supports a large change's direction, and not its size. The other quantities are unchecked. No measured shift was compared for Ac. No measured shift was compared for Zr.", "limits": "There is no silicon channel, gate metal or fixed charge, and the layer was put at the interface by hand. The potentials have no explicit long-range electrostatics. PET-MAD's energies favour large dipoles more than r²SCAN's do, so it probably exaggerates differences between layers. The slab's free faces can set its gap. The melt's height is fixed by an assumed volume for each oxide, which the added thickness mostly repeats.", "note": "This is one small glass. Its step scatters from glass to glass by 0.6 to 1.2 V, depending on the layer, so only the mean of many is a prediction. A state's shares are as the DFT code divides it among the atoms, and another division would give other shares.", "zero_of_the_shifts": "The blank only adds HfO₂ to HfO₂, which should shift nothing, yet its vacuum step lies 0.26 ± 0.05 V from that of the stack with no layer, for an unknown cause. So the zero of these shifts is unsure by about that much, and those from the blank were mostly more negative than the measured ones.", "threshold_shift_of_all_cells_V": {"mean": -0.488, "standard_error": 0.071, "cells": 126, "mean_from_the_stack_with_no_layer": -0.225}, "r2SCAN": {"vacuum_step_hafnia_less_silica_eV": -1.051, "slab_gap_eV": 4.247, "highest_filled_state_shares": {"O": 0.95, "Si": 0.0, "Hf": 0.04, "Zr": 0.0, "Ac": 0.0}, "lowest_empty_state_shares": {"O": 0.42, "Si": 0.01, "Hf": 0.11, "Zr": 0.4, "Ac": 0.05}, "threshold_shift_V": -0.519, "largest_force_left_eV_per_angstrom": 0.103, "dopants": {"Ac": {"effective_coordination_number": 5.97, "oxygen_bond_angstrom": 2.558, "share_of_its_oxygens_on_Si": 0.25, "share_of_its_oxygens_on_Hf": 0.6}, "Zr": {"effective_coordination_number": 4.86, "oxygen_bond_angstrom": 2.049, "share_of_its_oxygens_on_Si": 0.35, "share_of_its_oxygens_on_Hf": 0.47}}, "Si_O_Si_bridges": 44, "oxygens_on_one_Si": 8, "O_O_bonds": 0}, "structure_from_the_learned_potentials": {"cell_angstrom": [10.5, 10.5, 30.0], "elements": "O Si Si O O Si Si O O Si O O O O O O Si Si O O O O O Si O O O O O Si O O Si Si Si O O O O O Si O Si O O Si O Si O O O O O O Si Si Si O Si O Si O O O O O Si Si Si O O O O O O O Hf O O Hf Hf O Hf O Hf O O Hf O O O Hf O O Hf O Hf O O Hf O O O O Hf O O O Hf Hf O O O Hf O Hf O Hf O O O Hf O Hf O Hf O O O Hf O O Hf O O Hf O Hf O O O Hf O O O O O O Zr O O Ac Ac O Zr O O Zr Ac O O O Ac O Zr O", "tags": "0111011010010010000011001111000001011000110100110100011000110100110110001221211212112121121222211112112222122112222121112112211212111221221121221111111111111111111111", "positions_angstrom": [[3.617, 1.126, 7.624], [0.365, 0.568, 11.706], [5.719, 10.301, 13.272], [7.956, 0.514, 10.43], [2.63, 7.328, 5.797], [6.845, 5.909, 11.967], [9.578, 6.334, 13.19], [6.095, 4.151, 6.034], [7.871, 6.319, 13.198], [1.507, 3.139, 6.42], [9.418, 0.23, 6.251], [1.787, 8.134, 10.209], [2.141, 4.634, 6.181], [0.182, 6.115, 6.243], [5.803, 2.683, 10.419], [10.441, 2.784, 6.087], [6.279, 2.517, 6.224], [1.749, 6.162, 6.573], [7.219, 9.412, 7.102], [8.988, 1.961, 8.174], [2.381, 8.118, 12.866], [4.806, 9.142, 13.971], [2.459, 2.173, 5.523], [8.832, 9.543, 7.203], [6.074, 4.684, 12.722], [5.089, 6.749, 15.751], [5.688, 6.92, 11.422], [10.024, 6.534, 11.61], [9.32, 8.074, 6.807], [2.61, 7.685, 8.892], [4.846, 8.746, 6.564], [6.202, 2.205, 7.823], [6.778, 5.261, 7.024], [8.222, 9.7, 11.398], [9.443, 6.507, 7.179], [10.483, 1.234, 10.26], [4.048, 0.97, 18.63], [1.699, 2.822, 8.015], [9.465, 6.393, 8.81], [7.808, 2.2, 5.772], [2.494, 8.878, 11.472], [4.075, 8.883, 10.939], [3.26, 8.761, 6.34], [8.358, 8.249, 10.632], [5.09, 1.649, 5.508], [9.194, 1.832, 6.549], [3.286, 1.663, 10.18], [4.536, 4.296, 13.239], [9.324, 9.931, 8.702], [7.805, 5.658, 10.694], [3.969, 6.852, 9.206], [2.619, 8.9, 7.818], [6.53, 4.688, 8.524], [9.67, 10.012, 12.096], [4.503, 2.044, 11.233], [3.077, 2.262, 8.651], [6.088, 8.315, 7.47], [6.265, 6.781, 6.98], [8.993, 6.752, 10.35], [1.797, 10.328, 11.643], [3.602, 1.123, 5.993], [4.824, 3.662, 14.708], [8.343, 5.433, 6.68], [1.749, 6.509, 8.18], [4.943, 0.817, 12.218], [7.01, 9.657, 12.478], [5.746, 3.326, 8.901], [9.168, 0.884, 9.381], [4.973, 7.727, 10.205], [5.972, 8.356, 9.102], [3.092, 10.142, 5.49], [4.138, 3.494, 8.751], [6.667, 9.661, 20.845], [0.313, 7.92, 22.486], [0.362, 9.672, 24.441], [1.834, 10.145, 16.907], [1.728, 9.67, 22.966], [8.468, 2.633, 14.648], [6.516, 2.466, 16.713], [6.976, 2.663, 22.985], [0.239, 7.839, 20.331], [5.565, 0.918, 22.496], [7.936, 2.819, 18.894], [6.739, 2.724, 20.784], [9.568, 4.414, 24.077], [9.015, 2.172, 17.275], [8.42, 9.668, 24.507], [0.135, 4.474, 20.338], [4.331, 6.133, 19.942], [8.088, 4.413, 22.698], [6.752, 6.155, 20.846], [6.976, 6.164, 22.984], [3.163, 9.668, 24.501], [8.422, 6.167, 24.506], [1.727, 2.669, 22.964], [7.011, 0.89, 19.013], [5.247, 7.943, 20.404], [4.252, 2.805, 20.495], [9.168, 4.539, 18.755], [6.98, 9.665, 22.98], [4.169, 9.641, 20.408], [3.698, 3.592, 17.632], [5.606, 2.663, 24.457], [5.561, 4.413, 22.498], [1.726, 6.17, 22.966], [2.842, 7.92, 22.682], [6.714, 7.946, 18.99], [8.091, 7.915, 22.693], [9.566, 7.916, 24.076], [5.47, 4.476, 20.439], [1.545, 7.967, 18.665], [5.562, 7.909, 22.498], [8.421, 2.663, 24.51], [9.568, 0.917, 24.075], [5.607, 6.162, 24.457], [2.735, 2.747, 19.216], [0.311, 4.419, 22.485], [5.423, 0.918, 20.316], [1.512, 9.69, 20.642], [9.288, 7.877, 18.693], [0.364, 2.669, 24.442], [0.325, 1.121, 17.037], [9.448, 2.504, 20.222], [4.309, 4.417, 24.079], [5.606, 9.666, 24.448], [2.716, 9.703, 18.818], [9.448, 6.211, 20.595], [2.845, 0.918, 22.68], [9.404, 9.596, 20.781], [4.31, 7.916, 24.079], [1.409, 6.182, 20.854], [7.249, 9.648, 16.844], [0.093, 0.822, 20.4], [2.841, 4.422, 22.683], [0.362, 6.167, 24.443], [8.103, 9.6, 19.245], [0.316, 0.923, 22.485], [4.311, 0.916, 24.077], [4.299, 8.373, 18.093], [1.432, 2.689, 20.887], [8.093, 0.916, 22.69], [8.044, 6.178, 19.12], [3.164, 2.669, 24.493], [3.164, 6.17, 24.498], [3.913, 3.211, 12.222], [1.056, 2.517, 15.756], [9.758, 0.099, 18.56], [2.271, 7.237, 15.755], [3.592, 7.429, 14.297], [7.505, 6.502, 17.012], [1.48, 1.197, 18.84], [4.282, 1.81, 16.181], [3.025, 6.042, 17.786], [0.426, 1.768, 12.779], [6.101, 8.004, 16.983], [1.508, 4.351, 18.871], [10.056, 4.85, 13.704], [10.356, 2.954, 14.21], [6.949, 4.633, 15.501], [6.618, 4.48, 18.778], [3.694, 5.639, 13.403], [9.98, 7.414, 14.272], [0.107, 8.311, 16.302], [9.706, 0.116, 15.707], [7.804, 1.041, 15.895], [6.218, 0.706, 14.558]]}, "structure_after_r2SCAN": {"cell_angstrom": [10.5, 10.5, 30.0], "elements": "O Si Si O O Si Si O O Si O O O O O O Si Si O O O O O Si O O O O O Si O O Si Si Si O O O O O Si O Si O O Si O Si O O O O O O Si Si Si O Si O Si O O O O O Si Si Si O O O O O O O Hf O O Hf Hf O Hf O Hf O O Hf O O O Hf O O Hf O Hf O O Hf O O O O Hf O O O Hf Hf O O O Hf O Hf O Hf O O O Hf O Hf O Hf O O O Hf O O Hf O O Hf O Hf O O O Hf O O O O O O Zr O O Ac Ac O Zr O O Zr Ac O O O Ac O Zr O", "tags": "0111011010010010000011001111000001011000110100110100011000110100110110001221211212112121121222211112112222122112222121112112211212111221221121221111111111111111111111", "positions_angstrom": [[3.617, 1.126, 7.624], [0.45, 0.714, 11.629], [5.844, 10.351, 13.22], [8.016, 0.568, 10.436], [2.63, 7.328, 5.797], [6.825, 6.029, 11.873], [9.572, 6.436, 13.101], [6.095, 4.151, 6.034], [7.86, 6.415, 13.09], [1.507, 3.139, 6.42], [9.418, 0.23, 6.251], [1.762, 8.159, 10.186], [2.141, 4.634, 6.181], [0.182, 6.115, 6.243], [5.829, 2.659, 10.394], [10.441, 2.784, 6.087], [6.279, 2.517, 6.224], [1.749, 6.162, 6.573], [7.219, 9.412, 7.102], [8.988, 1.961, 8.174], [2.465, 8.253, 12.795], [5.008, 9.185, 13.989], [2.459, 2.173, 5.523], [8.832, 9.543, 7.203], [6.084, 4.731, 12.474], [5.273, 6.776, 15.479], [5.655, 7.088, 11.465], [10.041, 6.439, 11.525], [9.32, 8.074, 6.807], [2.61, 7.685, 8.892], [4.846, 8.746, 6.564], [6.202, 2.205, 7.823], [6.778, 5.261, 7.024], [8.342, 9.776, 11.409], [9.443, 6.507, 7.179], [10.557, 1.261, 10.146], [4.347, 1.175, 18.249], [1.699, 2.822, 8.015], [9.465, 6.393, 8.81], [7.808, 2.2, 5.772], [2.498, 8.975, 11.39], [4.05, 8.992, 10.802], [3.26, 8.761, 6.34], [8.495, 8.33, 10.65], [5.09, 1.649, 5.508], [9.194, 1.832, 6.549], [3.31, 1.643, 10.156], [4.582, 4.36, 13.073], [9.324, 9.931, 8.702], [7.73, 5.818, 10.572], [3.969, 6.852, 9.206], [2.619, 8.9, 7.818], [6.53, 4.688, 8.524], [9.766, 10.18, 12.101], [4.534, 2.014, 11.199], [3.077, 2.262, 8.651], [6.088, 8.315, 7.47], [6.265, 6.781, 6.98], [9.014, 6.806, 10.317], [1.852, 10.431, 11.576], [3.602, 1.123, 5.993], [4.954, 3.829, 14.546], [8.343, 5.433, 6.68], [1.749, 6.509, 8.18], [4.99, 0.77, 12.149], [7.133, 9.683, 12.473], [5.746, 3.326, 8.901], [9.202, 0.895, 9.362], [4.944, 7.784, 10.185], [5.972, 8.356, 9.102], [3.092, 10.142, 5.49], [4.138, 3.494, 8.751], [6.959, 9.835, 20.359], [0.618, 8.128, 21.993], [0.666, 9.879, 23.948], [2.258, 10.432, 16.455], [2.032, 9.877, 22.473], [8.532, 2.677, 14.216], [6.849, 2.593, 16.497], [7.281, 2.87, 22.492], [0.522, 8.029, 19.862], [5.87, 1.125, 22.003], [8.184, 3.031, 18.369], [7.06, 2.956, 20.27], [9.873, 4.621, 23.584], [9.391, 2.449, 16.792], [8.725, 9.875, 24.013], [0.381, 4.626, 19.846], [4.623, 6.338, 19.552], [8.392, 4.62, 22.205], [7.058, 6.331, 20.363], [7.281, 6.371, 22.491], [3.468, 9.875, 24.007], [8.727, 6.375, 24.013], [2.032, 2.876, 22.47], [7.342, 1.067, 18.578], [5.525, 8.162, 19.916], [4.559, 2.984, 20.143], [9.435, 4.742, 18.275], [7.284, 9.872, 22.487], [4.455, 9.857, 19.991], [4.097, 3.826, 17.418], [5.911, 2.871, 23.964], [5.865, 4.62, 22.005], [2.031, 6.377, 22.473], [3.147, 8.128, 22.189], [6.986, 8.131, 18.508], [8.395, 8.122, 22.2], [9.871, 8.123, 23.583], [5.758, 4.672, 19.933], [1.793, 8.236, 18.209], [5.867, 8.116, 22.004], [8.726, 2.87, 24.017], [9.873, 1.124, 23.582], [5.912, 6.369, 23.964], [3.046, 2.912, 18.858], [0.615, 4.626, 21.992], [5.731, 1.11, 19.859], [1.8, 9.889, 20.212], [9.58, 8.057, 18.235], [0.668, 2.876, 23.949], [0.687, 1.348, 16.63], [9.75, 2.683, 19.697], [4.614, 4.624, 23.585], [5.91, 9.873, 23.954], [3.012, 9.897, 18.386], [9.739, 6.399, 20.125], [3.149, 1.125, 22.187], [9.678, 9.8, 20.292], [4.614, 8.124, 23.585], [1.72, 6.384, 20.327], [7.658, 9.771, 16.465], [0.349, 0.995, 19.927], [3.145, 4.629, 22.189], [0.667, 6.375, 23.95], [8.377, 9.775, 18.736], [0.62, 1.13, 21.991], [4.615, 1.123, 23.584], [4.597, 8.584, 17.707], [1.705, 2.896, 20.444], [8.398, 1.123, 22.197], [8.327, 6.383, 18.652], [3.468, 2.876, 24.0], [3.468, 6.378, 24.004], [3.945, 3.17, 12.184], [1.412, 2.762, 15.413], [10.057, 0.26, 18.042], [2.407, 7.308, 15.478], [3.747, 7.451, 14.092], [7.793, 6.756, 16.552], [1.787, 1.362, 18.439], [4.422, 1.923, 15.847], [3.218, 6.199, 17.501], [0.588, 2.009, 12.564], [6.361, 8.177, 16.5], [1.722, 4.439, 18.398], [9.995, 5.019, 13.792], [10.453, 3.086, 14.054], [7.126, 4.764, 15.272], [6.904, 4.72, 18.254], [3.691, 5.676, 13.14], [9.976, 7.663, 13.988], [0.308, 8.584, 15.942], [10.059, 0.449, 15.239], [8.084, 1.208, 15.583], [6.334, 0.842, 14.422]]}, "run_times": ["melt and quench of 2 cells with the learned potential PET-MAD, 64 runs (166 atoms): 3,029 to 5,940 s each on 4 vCPUs (AMD EPYC, Intel Xeon).", "r²SCAN relaxation, 128 runs (166 atoms): 300 to 3,095 s each on 16 vCPUs (AMD EPYC, Intel Xeon).", "HSE06 single point, 4 runs (166 atoms): 790 to 1,558 s each on 16 vCPUs (AMD EPYC, Intel Xeon)."]}